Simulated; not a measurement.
{"formula": "YPO4", "space_group": "I4_1/amd", "property": "point defect", "of": {"defect": "O vacancy"}, "method": {"name": "r²SCAN supercell at one k-point, searched from several starting structures in PBEsol, corrected for its size, and set against HSE06's band edges", "program": "VASP 6.6.1, with our DFT code for the band edges and the permittivity, and pydefect 0.10.1 for the correction", "known_error": "Seven anion vacancies' levels were 0.6 eV from measured ones on average; formation energies were 0.5 eV off for Schottky and Frenkel pairs, nearly all in halides, and a like calculation of neutral oxygen vacancies was 0.8 eV off."}, "notes": ["Charges from +2 to −4 were calculated, in a supercell of 72 atoms whose images lie 9.8 Å apart. There, at one mean-value k-point, away from Γ, VASP relaxed 15 defect structures with PBEsol, and then, with r²SCAN, the best at each charge that the defect held. A relaxation stops, often at its first step in the second functional, once it is predicted to gain under 4 meV more in the first or 8 meV in the second, and that gain is counted. One that runs out of steps may have up to 50 meV left. The size correction (after Kumagai and Oba) uses a static permittivity of 8.2 to 9.3 by axis.", "The remaining notes are on the crystal's structure and ground state.", "The gap in r²SCAN is typically 20 to 30% too narrow, by our tests."], "caution": "Some of these results are doubtful; see the notes after them.", "structure": {"origin_choice": 2, "cell": {"a": 6.904, "c": 6.026}, "sites": [["Y", "4a", 0, 0.75, 0.125], ["P", "4b", 0, 0.25, 0.375], ["O", "16h", 0, 0.0754, 0.2157]], "relaxed_in": "r²SCAN", "starting_structure": "a measured one from the Crystallography Open Database"}, "values": {"host_band_gap_eV": 7.82, "stable_charges": [2, 0, -1], "further_charges_may_be_stable": true, "transition_levels": [{"charges": "+2/0", "above_valence_band_eV": 2.81, "below_conduction_band_eV": 5.01}, {"charges": "0/-1", "above_valence_band_eV": 6.86, "below_conduction_band_eV": 0.96}], "formation_energy_with_fermi_level_at_valence_band_top_eV": {"+2": -4.36, "+1": -1.37, "0": 1.25, "-1": 8.12}, "formation_energy_with_fermi_level_in_mid_gap_eV": 1.25, "growth_for_these_energies": {"favours_the_defect": "most", "chemical_potentials_from_elements_at_0_K_eV": {"O": -4.01}, "in_equilibrium_with": ["solid YP from the Materials Project"]}, "opposite_growth": {"chemical_potentials_from_elements_at_0_K_eV": {"O": -1.1}, "in_equilibrium_with": ["O₂ gas at 1000 K and 1 bar"], "adds_to_formation_energy_eV": 2.91}, "unpaired_electrons": {"+2": 0, "0": 0, "-1": 1}, "capture_of_a_carrier": {"charge_before": 2, "captures": "electron", "zero_phonon_line_eV": 4.83, "relaxation_energy_eV": 3.04, "mean_phonon_energy_meV": 27, "huang_rhys_factor": 111.7, "classical_barrier_to_nonradiative_capture_eV": 0.26, "emission_peak_if_radiative_eV": 1.79, "emission_width_at_300_K_eV": 0.97}}, "ground_state": {"method": "r²SCAN", "program": "our DFT code", "energy_above_hull_meV_per_atom": 0, "magnetic_order": "none"}, "notes_on_the_results": {"notes": ["Aligned by the mean electrostatic potential, HSE06's valence-band top lies 0.83 eV below r²SCAN's, and its conduction-band bottom 0.38 eV above r²SCAN's, whose gap is 6.61 eV with the supercell's settings. Unless it is said below, a deep level stays put while those edges move, so its depth changes by that edge's shift.", "The level (+2/0) takes more than one electron at once (negative U), and there the charge +1 lies 0.19 eV higher.", "At a charge of +2, one P atom nearby moves 1.0 Å away from the site, and then has 4 O at 1.50 to 1.69 Å. At a charge of 0, its nearest P (at first 1.54 Å away) moves about 0.15 Å inwards. At a charge of −1, with one unpaired electron and 76% of the atoms' spin on two Y, its nearest P (at first 1.54 Å away) moves about 0.15 Å inwards. At a charge of −3, with one unpaired electron and 48% of the atoms' spin on one Y, one P atom nearby moves 1.1 Å, and then has 2 O at 1.69 Å. At a charge of −4, one P atom nearby moves 1.0 Å towards the site, and then has 1 O at 1.72 Å.", "At a charge of +2 the defect can capture an electron from the conduction-band bottom, which frees 4.83 eV. The atoms then move, by 7.1 amu^½ Å in mass-weighted distance, and give 3.04 eV to phonons, so the emission peaks at 1.79 eV. Of that relaxation, 0.31 eV is the correction for the cell's size, mostly for the ions' polarisation beyond it. The motion and its forces are only those within the cell. By the forces that set off that motion, the phonons' mean energy is 27 meV, and so the Huang–Rhys factor is 112. That makes the band 0.68 eV wide at half its height in the cold, and 0.97 eV at 300 K. The two states' parabolas cross 0.26 eV up, which is the classical barrier to capture without light. Any error in HSE06's gap passes into these energies. This capture is at the level (+2/+1), 3.00 eV above the valence-band top and 4.83 eV below the conduction-band bottom. That isn't among the levels above, since the state at a charge of +1 misses being stable by 0.19 eV where it comes nearest. In that state, with one unpaired electron and 88% of the atoms' spin on one P and three O, its nearest P (at first 1.54 Å away) moves about 0.1 Å outwards. Stiff modes rule the phonons' mean energy, so the Huang–Rhys factor is a lower bound. The electron is taken from its band's edge, though by this method it first traps itself in this crystal, by 0.53 eV, which would lower the zero-phonon line by as much. In our tests in GaN, this method's emission peaks were 0.15 to 0.9 eV too low.", "At a charge of −3 or −4 the defect has more electrons than its kind usually holds. The extra electrons may be trapped on the host's atoms beside it, and no run shows whether they would be lower if trapped far away.", "At a charge of −3, but for the move of the conduction-band bottom to HSE06's, electrons are bound hardly more deeply than in the perfect crystal, if at all, and may lie on the host. So that charge isn't counted. Whether a charge more negative than −1 is stable isn't known, since that turns on an energy that this method can't give.", "These numbers aren't settled, and are only for information. With the Fermi level at the valence-band top, the formation energy came out at 15.15 eV at a charge of −2, 21.96 eV at −3 and 29.73 eV at −4. Counted from the valence-band top, the runs put the level (−1/−3) at 6.92 eV and the level (−3/−4) at 7.77 eV.", "O₂ is taken as no richer than at 1000 K and 1 bar, and all else is at 0 K. With the Fermi level less than 2.18 eV above the valence-band top its energy is below zero, so it would form until it had pushed the Fermi level back.", "Only the nearest neighbours are listed, so longer bonds may be left out. HSE06 often makes so wide a gap too narrow, by a few tenths of an eV or, in the widest, by over 2 eV, so levels may lie further from one edge or both than is given, and one just inside the true gap may be missed. The edges' error also passes into the formation energies of charged states, and of those with a shallow or localised carrier.", "The remaining notes are on the crystal's structure and ground state.", "Learned potentials relaxed some other structures of this formula and put them higher, and DFT didn't calculate them, so one may still be lower."]}, "run_times": {"this_property": ["Our DFT code, r²SCAN single point (12 atoms, 4×4×4 k-mesh): 6 s on 4 vCPUs (AMD EPYC).", "Our DFT code, HSE06 single point with band energies (12 atoms, 32 k-points, bands at 3 k-points): 19 s on 16 vCPUs (AMD EPYC).", "Our DFT code, r²SCAN single point with band energies (12 atoms, 5×5×5 k-mesh, bands at 4 k-points): 7 s on 4 vCPUs (AMD EPYC).", "Our DFT code, r²SCAN DFPT Γ-point phonons, permittivity and Born charges with their ground state (12 atoms, 4×4×4 k-mesh, further k-points of its own for the field's response): 24 s on 16 vCPUs (Intel Xeon).", "pydefect, finite-size charge corrections, 21 runs: 2 s each on 4 vCPUs, summing to 42 s.", "Its runs, timed or not, include those on the perfect crystal, and any on an element, but not those behind its hull of competing phases."]}}